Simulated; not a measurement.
{"formula": "BaPtIn2", "space_group": "Cmcm", "property": "plasma frequency and Fermi velocity", "method": {"name": "r²SCAN", "program": "The DFT code and BoltzTraP2 26.3.1", "known_error": "In our tests on 28 metals, its plasma frequencies missed the measured ones by 13% in the median and were mostly too high, most of all in the magnets Fe and FeSn, at 1.7 and 2.6 times the measured."}, "notes": ["BoltzTraP2 interpolated the bands from 430 irreducible k-points. The sums over the Fermi surface are at 300 K, without spin–orbit coupling. The plasma frequency is Drude's, unscreened. All electrons are taken to have one mean free path λ, which isn't calculated. Correlations that make electrons heavier are left out."], "structure": {"cell": {"a": 4.532, "b": 11.838, "c": 8.077}, "sites": [["Ba", "4c", 0, 0.0499, 0.25], ["Pt", "4c", 0, 0.7751, 0.25], ["In", "8f", 0, 0.3335, 0.057]], "relaxed_in": "r²SCAN", "starting_structure": "a calculated one from the Materials Project"}, "values": {"plasma_frequency_eV": 3.73, "rms_fermi_velocity_1e5_m_per_s": 5.94, "resistivity_times_mean_free_path_1e-16_ohm_m2": 22.1, "lowest_plasma_frequency_eV": 3.53, "highest_plasma_frequency_eV": 3.95, "resistivity_times_mean_free_path_along_best_axis_1e-16_ohm_m2": 20.3, "resistivity_times_mean_free_path_along_worst_axis_1e-16_ohm_m2": 23.7}, "ground_state": {"method": "r²SCAN", "program": "dft", "energy_above_hull_meV_per_atom": 0, "magnetic_order": "none"}, "notes_on_the_results": {"notes": ["The plasma frequency is 3.95 eV along c, 3.70 along a and 3.53 along b, with a root mean square of 3.73.", "The resistivity times λ is 20.3 × 10⁻¹⁶ Ω m² along c, 22.7 along a and 23.7 along b, with a harmonic mean of 22.1."]}, "run_times": {"this_property": ["r²SCAN single point with band energies (8 atoms, 240 k-points, bands at 70 k-points): 13 s on 4 vCPUs (AMD EPYC).", "r²SCAN single point with band energies, 4 runs (8 atoms, 240 k-points): from 15 s (bands at 172 k-points) to 22 s (bands at 430 k-points) on 16 vCPUs, summing to 74 s.", "BoltzTraP2, band interpolation and Boltzmann transport, 3 runs (8 atoms, 6 bands): from 3 s (70 irreducible k-points) to 6 s (430 irreducible k-points) on 4 vCPUs (AMD EPYC), summing to 13 s.", "Together these used 21 vCPU-minutes."]}}